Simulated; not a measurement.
{"formula": "Th6Cd7", "space_group": "Pbam", "property": "electric field gradients and quadrupole couplings", "method": {"name": "r²SCAN", "program": "dft", "known_error": "In our tests on 74 crystals, 83 quadrupole couplings of various elements lay typically 10% from the measured ones, and within 25% four times in five, though small ones can be far off."}, "notes": ["The gradients are for atoms at rest. Vzz is the tensor's principal value of largest size. A coupling is the size of eQVzz/h, for the isotope's tabulated quadrupole moment Q (Stone, IAEA, INDC(NDS)-0833, 2021). A site's number counts its element's sites in the structure's order.", "Spin–orbit coupling is left out, which can move the gradients at and beside Th. In our tests it moved some heavy elements' by next to nothing, and Bi's in Bi₂Se₃ by over half.", "We haven't compared a gradient at Th1, Th2 and Th3 with measurement, so the known error doesn't cover it."], "values": {"sites": {"Th1": {"Vzz_1e21_V_per_m2": 50.0, "asymmetry": 0.03, "Vzz_axis": "towards a neighbouring Th", "isotope": "229Th", "quadrupole_coupling_size_MHz": 3759, "highest_NQR_line_MHz": 1128}, "Th2": {"Vzz_1e21_V_per_m2": 12.7, "asymmetry": 0.63, "Vzz_axis": "at 68° to its shortest bond (to Cd)", "isotope": "229Th", "quadrupole_coupling_size_MHz": 956, "highest_NQR_line_MHz": 269}, "Th3": {"Vzz_1e21_V_per_m2": -41.8, "asymmetry": 0.05, "Vzz_axis": "at 86° to its shortest bond (to Th)", "isotope": "229Th", "quadrupole_coupling_size_MHz": 3143, "highest_NQR_line_MHz": 942}, "Cd1": {"Vzz_1e21_V_per_m2": 4.89, "asymmetry": 0.32}, "Cd2": {"Vzz_1e21_V_per_m2": 5.51, "asymmetry": 0.12}, "Cd3": {"Vzz_1e21_V_per_m2": -5.15, "asymmetry": 0.49}}}, "structure": {"cell": {"a": 9.882, "b": 11.62, "c": 6.017}, "sites": [["Th", "4g", 0.0522, 0.373, 0], ["Th", "4g", 0.168, 0.0869, 0], ["Th", "4h", 0.1556, 0.5433, 0.5], ["Cd", "2b", 0, 0, 0.5], ["Cd", "4h", 0.0985, 0.2463, 0.5], ["Cd", "8i", 0.1526, 0.8198, 0.2452]], "relaxed_in": "r²SCAN", "starting_structure": "a measured one from the Crystallography Open Database"}, "ground_state": {"method": "r²SCAN", "program": "dft", "energy_above_hull_meV_per_atom": 3, "magnetic_order": "none"}, "notes_on_the_results": {"notes": ["At Cd1, Cd2 and Cd3, a coarser mesh of k-points may change the gradient by up to a quarter, or by 0.04 × 10²¹ V/m² where it is small."]}, "run_times": {"this_property": ["r²SCAN single point with electric field gradients, 2 runs (26 atoms): 27 s (90 k-points) and 50 s (144 k-points) on 16 vCPUs."]}}